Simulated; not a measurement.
{"formula": "CeCd", "space_group": "P4/mmm", "property": "a calculation that gave no result", "of": {"calculation": "magnetocrystalline anisotropy", "settings": {"functional": "r2SCAN", "self-consistent": false}}, "method": {"name": "magnetocrystalline anisotropy, for the crystal as relaxed in r²SCAN", "program": "dft"}, "notes": ["The remaining notes are on the crystal's structure and ground state.", "r²SCAN leaves the 4f electron of trivalent Ce at the Fermi level, which can make an insulator a metal. A partly filled 4f shell has several states in r²SCAN, and a calculation can end in one that is up to 0.1 eV per atom above the lowest.", "r²SCAN can give a metal moments that are too large, or that the real one lacks, and can choose the wrong order."], "structure": {"cell": {"a": 3.805, "c": 4.045}, "sites": [["Ce", "1a", 0, 0, 0], ["Cd", "1d", 0.5, 0.5, 0.5]], "relaxed_in": "r²SCAN", "starting_structure": "a measured one from the Crystallography Open Database"}, "ground_state": {"method": "r²SCAN", "program": "dft", "energy_above_hull_meV_per_atom": 12, "magnetic_order": "antiferromagnetic"}, "notes_on_the_results": {"notes": ["The anisotropy is not settled, since the spins' response to spin–orbit coupling could not be solved.", "The remaining notes are on the crystal's structure and ground state.", "The crystal's relaxation began in space group Pm-3m with 2 atoms in the primitive cell, and didn't keep that symmetry."]}, "run_times": {"this_calculation": ["r²SCAN single point with force-theorem magnetic anisotropy, stopped by an error (4 atoms, 432 k-points, spin-polarised): 20 s on 16 vCPUs (AMD EPYC)."]}}